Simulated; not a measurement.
{"material": "amorphous Ni₆₆B₁₅P₁₁Si₈", "nominal_atomic_percent": {"B": 15.0, "Ni": 66.0, "P": 11.0, "Si": 8.0}, "how_its_cells_were_made": "The learned potential PET-MAD-S 1.6 cooled 6 melts of about 100 atoms (starting temperature 2400 to 2700 K) at 67 to 73 K/ps, with its pressure corrected to DFT's, to 45% of their starting temperature, and then to 300 K in a few ps. VASP, in r²SCAN at one k-point, without spin, then relaxed each glass's atoms and volume at 0 K. So fast a quench leaves more disorder than a real glass has, and the composition may really crystallise or unmix.", "cells": 6, "density": {"method": "The volume that VASP's r²SCAN gave after the learned potential's quench.", "known_error": "Against 31 measured amorphous metals it was 3% high on average, and its root-mean-square error in a change was 9%.", "g_per_cm3": 7.47}, "resistivity": {"method": "Calculated by the Kubo–Greenwood formula, in r²SCAN without spin, by our plane-wave PAW DFT code, at 500 eV on a shifted 3×3×3 mesh. The formula's delta function is broadened to a half-width of 0.1 eV at 1/e of its height. The cells' conductivities are averaged over the axes and then over the cells. The structure is VASP's relaxed one, with no thermal motion, so the temperature enters only by the Fermi function. Spin–orbit coupling, localisation beyond the cell, and a real sample's impurities, voids and surfaces are left out.", "known_error": "It narrowly missed our bar on 93 measured amorphous metals with under 40% of Mn, Fe and Co. It was about 10% low on average, and the root-mean-square error of the logarithm was 26% (32% among films), against 53% for one constant. By a split made afterwards, the 71 that are based on transition metals give 21% against 28%, with 83% of clearly different pairs in the right order, where our bar is 85%. All ten that measure over 300 µΩ cm came out at 0.4 to 0.7 of that. Only one of the 93 held nitrogen, and none was a boride or phosphide of an early transition metal.", "numerical_tests": "In tests on other cells, a 4×4×4 mesh moved seven resistivities by −2 to +7%. In PBEsol, 200 atoms moved three glasses' by about 1%, and raised a better conductor's by 19%. Our own sum on VASP's matrix elements agreed within 3% in three cells, in r²SCAN and PBEsol.", "cautions": ["Some of these results are doubtful; see the notes after them."], "at_300_k_microohm_cm": 157.0, "its_standard_error_over_the_cells": 4.0, "by_cell_microohm_cm": {"1": 166.0, "2": 174.0, "3": 160.0, "4": 147.0, "5": 150.0, "6": 152.0}, "at_other_broadenings_microohm_cm": {"0.05 eV": 171.0, "0.2 eV": 155.0, "0.4 eV": 158.0}, "notes_on_the_results": {"cautions": ["In cells 1 and 6, the program found no broadening at which the conductivity is level at 300 K.", "Among the checked alloys that were calculated at 100 to 200 µΩ cm, one constant did as well as this method (22%), so a small difference from another such alloy may not be real."]}}, "thermal_conductivity": {"method": "The electrons' part is from the same Kubo–Greenwood sums, in r²SCAN without spin, by our plane-wave PAW DFT code. The vibrations' part is by the harmonic theory of Allen and Feldman, in r²SCAN without spin, by our plane-wave PAW DFT code. That relaxed the atoms of cells 1 and 2 again, and found the force constants by perturbation theory, at 500 eV and Γ with the levels smeared by 0.2 eV. They were interpolated to 4×4×4 wavevectors, and the theory's delta function was given a standard deviation of 0.75 to 0.76 meV. The structure is frozen at every temperature. Anharmonicity and the long free paths of sound waves are left out.", "known_error": "It failed our check on 17 totals from laboratories, with a root-mean-square error of the logarithm of 44%, against 42% for a guess from one resistivity for all. Without one paper's three Fe–Sn films, whose values are indirect, those are 27 and 39%. By a split made afterwards, the seven non-magnetic ones, all bulk glasses of Zr or Pd, give 9 and 15%, but are too few to judge by. The electrons' part has the resistivity's error. In five non-magnetic glasses the vibrations' part was 0.4 to 0.8 of what the measured total leaves after the Wiedemann–Franz law. Only room temperature was compared.", "total_at_300_k_w_per_m_k": 5.51, "electrons_part_at_300_k_w_per_m_k": 4.72, "their_lorenz_number_v2_per_k2": 2.48e-08, "vibrations_part_at_300_k_w_per_m_k": 0.8, "total_by_temperature_w_per_m_k": {"100 K": 2.1, "150 K": 3.02, "200 K": 3.87, "250 K": 4.7, "300 K": 5.51, "400 K": 7.12, "500 K": 8.74, "600 K": 10.4}}, "thermopower": {"method": "The same Kubo–Greenwood sums, in r²SCAN without spin, by our plane-wave PAW DFT code.", "known_error": "It isn't converged in the mesh or the broadening, and halving or doubling that flipped its sign in about a third of 270 alloys. In three papers' nine glasses, eight of them based on Ca or Ga, its sign was right, and its root-mean-square error was 4 µV/K, against 6 for guessing zero. It didn't follow their changes with composition.", "at_300_k_microvolt_per_k": 2.8, "its_standard_error_over_the_cells": 2.0, "at_other_broadenings_microvolt_per_k": {"0.05 eV": 3.0, "0.2 eV": 2.4}}, "density_of_states": {"method": "Our sums over the same levels, in r²SCAN without spin, by our plane-wave PAW DFT code, each broadened by exp(−x²/s²) with s = 0.15 eV, and counting both spins.", "known_error": "It wasn't checked against measurements. A measured Sommerfeld coefficient is larger than the bare one, by the electrons' coupling to vibrations and spins.", "at_the_fermi_level_per_ev_and_atom": 0.45, "bare_sommerfeld_coefficient_mj_per_k2_and_mole_of_atoms": 1.1, "by_depth_below_the_fermi_level_per_ev_and_atom": {"0.5 eV": 0.78, "1 eV": 1.65, "1.5 eV": 1.93, "2 eV": 1.67, "2.5 eV": 1.46, "3 eV": 1.51, "3.5 eV": 1.39, "4 eV": 0.78, "4.5 eV": 0.72, "5 eV": 0.57, "5.5 eV": 0.46, "6 eV": 0.39, "6.5 eV": 0.34, "7 eV": 0.31, "7.5 eV": 0.26, "8 eV": 0.11}}, "thermodynamics": {"method": "Our harmonic sums over the modes of cells 1 and 2, in r²SCAN without spin, by our plane-wave PAW DFT code, at constant volume and with no part for electrons or spins.", "known_error": "They weren't checked against measurements. They leave out anharmonicity, expansion, the glass transition and the configurational entropy.", "heat_capacity_j_per_g_k": {"100 K": 0.236, "150 K": 0.337, "200 K": 0.399, "250 K": 0.438, "300 K": 0.464, "400 K": 0.494, "500 K": 0.51, "600 K": 0.519}, "vibrational_entropy_at_300_k_j_per_k_and_mole_of_atoms": 25.2, "zero_point_energy_mev_per_atom": 49.2}, "run_times": ["r²SCAN ground state and Kubo–Greenwood sums in our DFT code, 6 runs (100 atoms): 142 to 159 s each on 16 vCPUs (AMD EPYC).", "r²SCAN relaxation, perturbation theory and Allen–Feldman sums in our DFT code, 2 runs (100 atoms): 471 to 482 s each on 16 vCPUs (AMD EPYC)."]}